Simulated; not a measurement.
{"material": "amorphous Al₅₅Zn₃₅Si₁₀ oxide", "family": "silicate glasses and oxynitrides", "design": {"base": "Al", "second": "Si", "second_percent": 10, "third": "Zn", "third_percent": 35, "fourth": null, "fourth_percent": 0, "nitrogen": 0}, "nominal_atomic_percent": {"Al": 23.16, "O": 57.89, "Si": 4.21, "Zn": 14.74}, "method": "The learned potential PET-MAD-S 1.6 cooled 6 melts of about 101 atoms (starting temperature 3000 to 3500 K) at 66 to 77 K/ps, with its pressure corrected to DFT's, to 45% of their starting temperature, and then to 300 K in a few ps. r²SCAN+rVV10 then relaxed each glass's atoms and volume at 0 K. Springs kept the hot anions from pairing. So fast a quench leaves more disorder than a real glass has, and the composition may really crystallise or unmix. VASP then calculated the cells in r²SCAN+rVV10 at one k-point, without spin. A cell counts as relaxed if no force is over 0.15 eV/Å. A learned potential proposes how the ions follow a strain or a field, and directions in which it slides are pinned. That can leave one cell's modulus a fifth too high. The moduli are Voigt's averages, an upper bound. Neighbours are counted within 1.32 times the cation's usual distance to its three nearest anions, and their means are over the cations. The mean bond length averages each kind of bond's median. The formation energy is from the elements' crystals and molecules, whose runs had their own cutoff and k-meshes, with no correction. The electrons' responses are plain r²SCAN's. The spectrum is of independent electrons on a finer mesh, with the empty bands raised by HSE06's shift. Tauc's line is fitted where α is 30,000 to 200,000 per cm, and no gap is given where it ends well below the cells' lowest transitions. The index is at 633 nm, from ε∞ in a finite field, with that spectrum's dispersion.", "check_against_measurements": {"summary": "Against measurements on dense films and bulk glasses of oxides and oxynitrides, this method's mean error, and its root-mean-square error in a change, were: density 1% low and 5% (45 cases); Young's modulus 18% low and 21% (29 cases); index 1% high and 3% (34 cases); dielectric constant κ 3% low and 37% (76 cases); Tauc gap 13% low and 23% (31 cases, and 1 with no value). Over amorphous materials of all sorts, they were 1% high and 2% for 50 bond lengths, and 1% high and 13% for 53 coordination numbers. No formation energy or thermal conductivity was compared.", "properties": {"density": {"bar": "met", "least_change_taken_as_resolved": "12%"}, "Young's modulus": {"bar": "missed, with an error in a change of 21% (23% among films), against a bar of 11% and 64% for predicting no change", "least_change_taken_as_resolved": "26%"}, "refractive index": {"bar": "missed, with an error in a change of 4.1% among films, against a bar of 3.5% and 19% for predicting no change", "least_change_taken_as_resolved": "7%"}, "dielectric constant κ": {"bar": "missed, with an error in a change of 37% (45% among films), against a bar of 15% and 90% for predicting no change", "least_change_taken_as_resolved": "45%"}, "Tauc gap": {"bar": "missed, with an error in a change of 23%, against a bar of 9% and 39% for predicting no change", "least_change_taken_as_resolved": "26%"}, "mean bond length": {"bar": "missed, with an error in a change of 2.7% among films, against a bar of 2% and 22% for predicting no change", "least_change_taken_as_resolved": "4%"}, "mean coordination number": {"bar": "missed, with an error in a change of 13% (15% among films), against a bar of 10% and 69% for predicting no change", "least_change_taken_as_resolved": "17%"}}}, "density_g_per_cm3": {"mean": 3.771, "standard_error": 0.018, "cells": 6}, "youngs_modulus_gpa": {"mean": 115.093, "standard_error": 3.717, "cells": 6}, "refractive_index": {"mean": 1.728, "standard_error": 0.005, "cells": 4}, "static_dielectric_constant": {"mean": 9.701, "standard_error": 0.622, "cells": 4}, "tauc_gap_ev": {"mean": 4.083, "standard_error": 0.048, "cells": 4}, "mean_coordination": {"mean": 4.357, "standard_error": 0.029, "cells": 6}, "mean_bond_length_angstrom": {"mean": 1.849, "standard_error": 0.002, "cells": 6}, "formation_energy_ev_per_atom": {"mean": -2.699, "standard_error": 0.003, "cells": 6}, "reuss_lower_bound_on_youngs_modulus_gpa": 105.721, "neighbours": {"Al": {"O": {"number": 4.429, "median_distance_angstrom": 1.79}}, "O": {"Al": {"number": 1.766, "median_distance_angstrom": 1.79}, "Si": {"number": 0.296, "median_distance_angstrom": 1.631}, "Zn": {"number": 1.103, "median_distance_angstrom": 2.0}}, "Si": {"O": {"number": 4.0, "median_distance_angstrom": 1.631}}, "Zn": {"O": {"number": 4.348, "median_distance_angstrom": 2.0}}}, "spectrum": {"note": "Near and below the gap it includes the defect states that so fast a quench leaves.", "photon_energy_ev": [3.1, 3.6, 4.1, 4.6, 5.1, 5.6, 6.1, 6.6, 7.1], "epsilon_2": [0.0, 0.0, 0.001, 0.048, 0.143, 0.353, 0.557, 0.721, 0.849]}, "notes_on_the_results": {"remarks": ["HSE06's highest filled and lowest empty levels at Γ, which may be a defect's, lie 4.42, 4.37, 4.18, 4.24 eV apart in the cells. It puts the six levels on each side of the gap 1.31 eV further apart, on average, than r²SCAN does.", "Tauc's line is fitted to the cells' mean r²SCAN spectrum of independent electrons, raised by that much, where α is 30,000 to 200,000 cm⁻¹. α first reaches 10,000 cm⁻¹ at 4.85 eV and 100,000 cm⁻¹ at 6.30 eV.", "The cells' own indices are 1.741, 1.721, 1.720, 1.731, and those cells' mean density is 3.780 g/cm³."]}, "run_times": ["melt and quench on the learned potential PET-MAD-S 1.6 (with VASP's single points, to correct its pressure), 6 runs (98 to 102 atoms): 5,230 to 8,225 s each on 4 vCPUs (AMD EPYC, Intel Xeon).", "r²SCAN+rVV10 relaxation in VASP, 6 runs (98 to 102 atoms): 459 to 2,076 s each on 16 vCPUs (AMD EPYC, Intel Xeon).", "r²SCAN response to a field in VASP, 4 runs (100 to 102 atoms): 562 to 2,416 s each on 16 vCPUs (AMD EPYC, Intel Xeon).", "r²SCAN+rVV10 force constants in VASP, 4 runs (100 to 102 atoms): 979 to 1,251 s each on 16 vCPUs (AMD EPYC, Intel Xeon).", "r²SCAN+rVV10 elastic constants in VASP, 6 runs (98 to 102 atoms): 1,586 to 2,411 s each on 16 vCPUs (AMD EPYC, Intel Xeon).", "HSE06 levels in VASP, 4 runs (100 to 102 atoms): 174 to 233 s each on 16 vCPUs (AMD EPYC).", "r²SCAN optical spectrum in VASP, 4 runs (100 to 102 atoms): 455 to 1,241 s each on 16 vCPUs (AMD EPYC, Intel Xeon)."]}